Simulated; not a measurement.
{"series": "Loss of Cl from HfClₙ(OiPr)₄₋ₙ as a radical, in the gas", "what_changes": "the number of Cl ligands, n", "about": "These values are gathered from the members' own records, and the series may have further members that aren't given here. A pair of members is compared in the methods that have both. The methods disagree on it if two put it in opposite orders, each by more than any stated margin, and it's otherwise too close to tell if one is within that margin. Signs are counted likewise. A percentage is null where the mean size is within the margin. Agreement between methods doesn't show that they're right.", "quantities": [{"quantity": "the reaction's enthalpy at 298 K, in kJ/mol", "methods_and_checks": ["Single points, in Gaussian bases, on PBE0-D3(BJ) structures, with shared vibrational and spin–orbit terms. CCSD(T) is in a triple-zeta basis, with MP2's correction to quadruple zeta. A member may never have been made. The check that follows covers only the members that are marked as within it. On 30 measured transition metals' bond enthalpies (nearly all to F, Cl or methyl, and none of them to Zr or Hf), ωB97M-V is off by a mean of 18 kJ/mol (4.8%), and passes the marks that were set beforehand."], "members": [{"member": "HfCl(OiPr)3", "ωB97M-V": 529.5, "PBE0-D3(BJ)": 519.8, "r²SCAN-D4": 521.1, "ωB97M(2)": 523.0}, {"member": "HfCl2(OiPr)2", "ωB97M-V": 520.8, "PBE0-D3(BJ)": 512.7, "r²SCAN-D4": 515.5, "ωB97M(2)": 516.3, "CCSD(T)": 516.1}, {"member": "HfCl3(OiPr)", "ωB97M-V": 512.6, "PBE0-D3(BJ)": 506.6, "r²SCAN-D4": 511.0, "ωB97M(2)": 510.0, "CCSD(T)": 509.3}, {"member": "HfCl4", "ωB97M-V": 503.4, "PBE0-D3(BJ)": 499.5, "r²SCAN-D4": 505.4, "ωB97M(2)": 502.4, "CCSD(T)": 501.2}], "agreement": {"margin": 4.0, "all methods": {"on_each_member's_sign": {"agree": 4, "disagree": 0}, "on_each_pair's_order": {"agree": 6, "disagree": 0}}, "PBE0-D3(BJ) against ωB97M-V": {"on_each_member's_sign": {"agree": 4, "disagree": 0}, "on_each_pair's_order": {"agree": 6, "disagree": 0}, "mean_difference": -6.92, "mean_absolute_difference_as_percent_of_the_mean_size": 1.3, "mean_absolute_difference_in_changes_between_members_as_percent_of_their_mean_size": 22.5}, "r²SCAN-D4 against ωB97M-V": {"on_each_member's_sign": {"agree": 4, "disagree": 0}, "on_each_pair's_order": {"agree": 6, "disagree": 0}, "mean_difference": -3.32, "mean_absolute_difference_as_percent_of_the_mean_size": 0.8, "mean_absolute_difference_in_changes_between_members_as_percent_of_their_mean_size": 40.3}, "ωB97M(2) against ωB97M-V": {"on_each_member's_sign": {"agree": 4, "disagree": 0}, "on_each_pair's_order": {"agree": 6, "disagree": 0}, "mean_difference": -3.65, "mean_absolute_difference_as_percent_of_the_mean_size": 0.7, "mean_absolute_difference_in_changes_between_members_as_percent_of_their_mean_size": 21.3}, "CCSD(T) against ωB97M-V": {"on_each_member's_sign": {"agree": 3, "disagree": 0}, "on_each_pair's_order": {"agree": 3, "disagree": 0}, "mean_difference": -3.4, "mean_absolute_difference_as_percent_of_the_mean_size": 0.7, "mean_absolute_difference_in_changes_between_members_as_percent_of_their_mean_size": 14.4}}}, {"quantity": "the length of the bond that breaks, in Å", "methods_and_checks": ["Relaxed in PBE0-D3(BJ), in the DFT code. On 33 measured gas-phase bond lengths, PBE0-D3(BJ) is off by a mean of 0.009 Å (0.5%), and passes the marks that were set beforehand."], "members": [{"member": "HfCl(OiPr)3", "PBE0-D3(BJ)": 2.375}, {"member": "HfCl2(OiPr)2", "PBE0-D3(BJ)": 2.352}, {"member": "HfCl3(OiPr)", "PBE0-D3(BJ)": 2.328}, {"member": "HfCl4", "PBE0-D3(BJ)": 2.302}]}]}